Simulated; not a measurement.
{"reaction": "AlBr3(OH2) → AlBr3 + H2O", "what": "Loss of OH2 from aquatribromoaluminium as a neutral molecule, in the gas", "ligands": {"OH2": "aqua"}, "about": "Each species is calculated as one uncharged molecule in vacuum, in its lowest form found, whatever its form in a real solid, liquid or vapour. Molecules are chosen to fill series, and some have never been made.", "series": ["Loss of OH2 from MBr3(OH2) as a neutral molecule, in the gas", "Loss of L from AlBr3L as a neutral molecule, in the gas", "Loss of OH2 from Al(OH2)Z3 as a neutral molecule, in the gas"], "method": {"program": "The DFT code, in Gaussian basis sets, with all electrons and scalar relativity (X2C).", "structures": "Shapes, conformers and spins were searched with the learned potential OrbMol-v2. The lowest few of each spin were then relaxed in PBE0-D3(BJ), which also gave the harmonic vibrations. That used x2c-TZVPPall on C and H, and the energies' basis on other atoms.", "energies": "Single points on those structures, each with a search for lower electronic states, in x2c-TZVPPall (quadruple zeta from K on) with added diffuse functions, and with no counterpoise correction. Open shells are unrestricted, and so is a singlet where that lowers it. Each species has the spin that is lowest in ωB97M-V, which is the main method. ωB97M(2) is a double hybrid.", "CCSD(T)": "On restricted Hartree–Fock orbitals, in x2c-TZVPPall, plus MP2's change on going to x2c-QZVPPall with added diffuse functions. Hf to Hg instead have cc-pwCVTZ-PP and cc-pwCVQZ-PP, with core potentials. The valence is correlated, with any shells just under it, and the rest is frozen. It isn't extrapolated to a complete basis.", "thermal_terms": "An ideal gas at 1 bar, of rigid rotors with PBE0-D3(BJ)'s unscaled harmonic vibrations. The entropy of modes under about 100 cm⁻¹ is damped by Grimme's formula. Only one conformer counts, so entropies and free energies of floppy molecules are rough. All the methods share these terms, and the spin–orbit shift.", "charges_and_bond_orders": "Intrinsic charges and spin populations come from the DFT code's own form of intrinsic atomic orbitals, and bond orders are Wiberg–Mayer indices in similar orbitals.", "spin_orbit_coupling": "Only degenerate radicals' first-order lowering is counted, from their PBE0 orbitals, or for a free atom from the DFT code's built-in PBE atom."}, "check_against_measurements": "On 25 measured binding enthalpies of neutral ligands (mostly CO on transition metals, and amines and ethers on group 13), ωB97M-V is off by a mean of 13 kJ/mol (12%), and misses the marks that were set beforehand. Its changes between like molecules are 52% off, and 23 of the 27 clear ones have the right sign. The other methods' mean errors are PBE0-D3(BJ) 14% (a miss), r²SCAN-D4 17% (a miss), ωB97M(2) 27% (a miss), CCSD(T) 9.9% on 18. CCSD(T)'s leaves out 2 cases with a free Cu atom or opposed spins, withheld by a rule made after this check showed that such values can be far off.", "check_of_the_search": "Of 139 random reactions that were searched again, with 2.5 times the effort and other random starts, 0 of 263 species and 2 of 32 saddles came out over 4 kJ/mol lower. The largest fall in a barrier was 41 kJ/mol (13%). The reaction enthalpies moved by a mean of 0.1 kJ/mol (0.04%). That leaves out 1 whose repeat hadn't ended.", "products_less_reactants": {"enthalpy_at_298_K_kJ_per_mol": {"ωB97M-V": 106.4, "PBE0-D3(BJ)": 104.6, "r²SCAN-D4": 106.8, "ωB97M(2)": 104.6, "CCSD(T)": 104.4}, "agreement": "The 5 values agree on its sign. They span 2 kJ/mol, or 2% of ωB97M-V's.", "its_parts_kJ_per_mol": {"ωB97M-V electronic energy": 113.8, "spin–orbit shift": 0.0, "PBE0-D3(BJ) zero-point energy": -10.3, "heating to 298 K": 2.8}, "PBE0-D3(BJ)_entropy_at_298_K_J_per_mol_K": 128, "ωB97M-V_Gibbs_energy_at_1_bar_kJ_per_mol": {"298 K": 68, "500 K": 42, "700 K": 16}, "D3(BJ)_dispersion's_part_of_PBE0's_value_kJ_per_mol": 7.8}, "the_broken_bond_in_PBE0-D3(BJ)": {"ligand": "OH2", "distances_Å": {"Al–O": 1.951}, "bond_order": 0.34, "relaxed_force_constant_N_per_m": 116, "ligand's_intrinsic_charge_e": 0.2, "ligand's_Bader_charge_e": 0.0, "electronic_energy_to_part_the_unrelaxed_fragments_kJ_per_mol": 135, "their_relaxation_afterwards_kJ_per_mol": {"the rest": -22, "the ligand": -1}}, "ceilings_on_the_rate": {"method": "A rough ceiling, as no path was searched: the equilibrium constant, times the rate at which the two products would rejoin if every collision of hard spheres 5 Å across did so, and at most kT/h. A barrier to rejoining, a change of spin or the need to line up makes the real rate lower, perhaps by powers of ten. It's the forward rate alone, in the high-pressure limit, so a small molecule at a reactor's pressure can be far slower, and a surface far faster. The rates aren't checked against measurements, and an error of 10 kJ/mol changes one 8-fold at 300 °C. The methods share their entropies, whose error can be tenfold too, and isn't in the spread.", "200 °C": {"log10_of_the_rate_per_s": {"ωB97M-V": 5.0, "PBE0-D3(BJ)": 5.2, "r²SCAN-D4": 4.9, "ωB97M(2)": 5.2, "CCSD(T)": 5.2}, "spread_across_methods_in_powers_of_ten": 0.3, "in_ωB97M-V": {"set_by": "the products' parting", "ΔH_kJ_per_mol": 105, "log10_of_the_prefactor_of_exp(−ΔH/RT)_per_s": 16.5}}, "300 °C": {"log10_of_the_rate_per_s": {"ωB97M-V": 7.0, "PBE0-D3(BJ)": 7.1, "r²SCAN-D4": 6.9, "ωB97M(2)": 7.1, "CCSD(T)": 7.2}, "spread_across_methods_in_powers_of_ten": 0.2, "in_ωB97M-V": {"set_by": "the products' parting", "ΔH_kJ_per_mol": 104, "log10_of_the_prefactor_of_exp(−ΔH/RT)_per_s": 16.4}}, "400 °C": {"log10_of_the_rate_per_s": {"ωB97M-V": 8.4, "PBE0-D3(BJ)": 8.5, "r²SCAN-D4": 8.3, "ωB97M(2)": 8.5, "CCSD(T)": 8.5}, "spread_across_methods_in_powers_of_ten": 0.2, "in_ωB97M-V": {"set_by": "the products' parting", "ΔH_kJ_per_mol": 102, "log10_of_the_prefactor_of_exp(−ΔH/RT)_per_s": 16.3}}}, "species": [{"species": "AlBr3(OH2)", "name": "aquatribromoaluminium", "formula": "H2AlBr3O", "spin": "singlet", "starts_relaxed": {"by the learned potential": 40, "by DFT, until clearly higher": 4}, "in_PBE0-D3(BJ)": {"bonds_to_the_centre": [{"ligand": "Br", "count": 1, "distances_Å": {"Al–Br": 2.248}, "bond_order": 0.95, "relaxed_force_constant_N_per_m": 209, "ligand's_intrinsic_charge_e": -0.32}, {"ligand": "Br", "count": 2, "distances_Å": {"Al–Br": 2.273}, "bond_order": 0.9, "relaxed_force_constant_N_per_m": 183, "ligand's_intrinsic_charge_e": -0.35}, {"ligand": "OH2", "count": 1, "distances_Å": {"Al–O": 1.951}, "bond_order": 0.34, "relaxed_force_constant_N_per_m": 116, "ligand's_intrinsic_charge_e": 0.2}], "angles_degrees": {"Br–Al–Br": [117], "Br–Al–O": [97, 106]}, "centre's_charge_e": {"intrinsic": 0.83, "Bader": 2.38}, "dipole_moment_D": 4.78, "highest_filled_level_eV": -8.07, "orbital_gap_eV": 6.67, "zero_point_energy_kJ_per_mol": 76.5, "entropy_at_298_K_J_per_mol_K": 406, "strongest_harmonic_infrared_bands_[cm⁻¹,km/mol]": [[434, 98], [449, 177], [548, 304], [1617, 122], [3851, 167]], "atoms_Å": "Al 0.000 0.000 0.000; Br 0.153 1.362 1.782; Br 0.243 0.954 -2.048; Br 0.768 -2.123 0.258; O -1.891 -0.450 -0.170; H -2.031 -1.403 -0.091; H -2.243 -0.159 -1.021"}}, {"species": "AlBr3", "name": "aluminium tribromide", "formula": "AlBr3", "spin": "singlet", "starts_relaxed": {"by the learned potential": 16, "by DFT, until clearly higher": 3}, "in_PBE0-D3(BJ)": {"bonds_to_the_centre": [{"ligand": "Br", "count": 3, "distances_Å": {"Al–Br": 2.225}, "bond_order": 1.03, "relaxed_force_constant_N_per_m": 229, "ligand's_intrinsic_charge_e": -0.27}], "angles_degrees": {"Br–Al–Br": [120]}, "centre's_charge_e": {"intrinsic": 0.82, "Bader": 2.31}, "dipole_moment_D": 0.0, "highest_filled_level_eV": -8.61, "orbital_gap_eV": 6.89, "zero_point_energy_kJ_per_mol": 9.5, "entropy_at_298_K_J_per_mol_K": 345, "strongest_harmonic_infrared_bands_[cm⁻¹,km/mol]": [[170, 15], [507, 283]], "atoms_Å": "Al 0.000 0.000 0.000; Br 0.593 -1.362 -1.656; Br -0.031 2.201 -0.326; Br -0.561 -0.838 1.983"}}, {"species": "H2O", "name": "water", "formula": "H2O", "smiles": "O", "spin": "singlet"}], "run_times": ["search over shapes, conformers and spins, with the learned potential OrbMol-v2, 3 runs (3 to 7 atoms): 13 to 34 s each on 4 vCPUs (AMD EPYC).", "PBE0-D3(BJ) relaxations and vibrations, in the DFT code, 3 runs (3 to 7 atoms): 7 to 691 s each on 4 vCPUs (AMD EPYC).", "single points in four functionals, with PBE0's charges and bond orders, in the DFT code, 3 runs (3 to 7 atoms): 13 to 117 s each on 4 vCPUs (AMD EPYC).", "CCSD(T) in a triple-zeta basis, and MP2 in a quadruple-zeta one, in the DFT code (7 atoms): 64 s on 16 vCPUs (AMD EPYC).", "CCSD(T) in a triple-zeta basis, and MP2 in a quadruple-zeta one, in the DFT code (4 atoms): 26 s on 8 vCPUs (AMD EPYC).", "CCSD(T) in a triple-zeta basis, and MP2 in a quadruple-zeta one, in the DFT code (3 atoms): 3 s on 4 vCPUs (AMD EPYC).", "PBE0-D3(BJ) single points of the two unrelaxed fragments, in the DFT code (4 atoms): 14 s on 4 vCPUs (AMD EPYC)."]}